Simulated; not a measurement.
{"material": "amorphous Zr₀.₉Nb₀.₁O₁.₄₉N₀.₃₇ on SiGe", "family": "amorphous insulators on silicon, germanium and other cubic channels", "design": {"channel": "SiGe", "host": "Zr", "guest": "Nb", "share": 0.1, "nitrogen": 0.2}, "what": "one periodic stack of amorphous Zr₀.₉Nb₀.₁O₁.₄₉N₀.₃₇ and SiGe(001), with two interfaces", "formula": "Nb4Zr37Ge44N18O73Si44", "method": "A stack is periodic, with two abrupt interfaces on SiGe(001), and has no native oxide, interlayer, hydrogen or fixed charge. The insulator has just enough extra anions to take the electrons of the faces' cut bonds. The channel is an unstrained, ordered cell of eight atoms, and not a random alloy. The insulator was melted and quenched between the faces by the learned potential PET-MAD, with every mass set to 25 u, under restraints that keep the channel whole, its back bonds free of anions, the anions apart and the film unpolarised. Then r²SCAN relaxed it for up to about eight steps at one k-point, with the channel's inner planes held, and lined up the two sides by the potentials at their atoms. The insulator's edges are medians over 6 cells of the glass alone, which PET-MAD quenched and r²SCAN relaxed. They are from PBE0 with 1/ε∞ of exact exchange, in one snapshot of PET-MAD's zero-point and 300 K vibrations. The channel's edges are HSE06's at r²SCAN's lattice, with the valence edge raised as spin–orbit coupling raises r²SCAN's. The code is our DFT code, but for the channel's lattice and spin–orbit shift and the glass's ε∞, which are VASP's.", "check_against_measurements": {"summary": "This method failed its check, against internal photoemission from one group on 12 channels and photoemission from seven groups on silicon. Between channels, a change in the insulator's conduction edge over the channel's valence edge was 0.68 eV off (root mean square), where 0.5 was allowed and predicting no change gives 0.70. A change of insulator was 0.69 eV off for electrons, against 0.64, and 0.87 for holes, against 0.92. Without silica, both were about twice as far off as predicting no change. Against internal photoemission, the conduction edges of insulators other than silica lay 0.5 eV too low on silicon, on average, and 0.5 eV too high on germanium. Barriers for holes were 0.7 eV too high on average, and Al₂O₃'s and HfO₂'s on silicon 0.9 to 2.3 eV too high. Nine of the alloy channels weren't compared, SiGe among them. The channel's gap, which the barrier for electrons subtracts, is unchecked, as are the density, the permittivity and the bonds.", "properties": {}}, "caveats": ["The potential feels no long-range field, and it sets where the ions near the interface end up, and so the interface's dipole. Melting eight pairs again in r²SCAN moved their mean barriers by up to 0.7 eV, and the standard errors leave that out.", "A stack has a gap if r²SCAN gives it over 0.3 eV at its one k-point. The others are averaged in, and the mean is unsound if they are the majority.", "By our own rule, a cell is partly crystallised if its cations' strongest Bragg peak is over half a perfect crystal's. Glassy ones have 0.15 to 0.4 of it, and some lie between.", "The hybrid's gaps of these glasses can miss those of real films by about 2 eV either way. Silica's is 9.9 eV against a measured 8.9 (Afanas'ev and Stesmans, 2000)."], "this_stack": {"electron_barrier_ev": 0.446, "hole_barrier_ev": 2.625, "r2scan_gap_at_one_k_point_ev": 0.618}, "mean_of_all_stacks": {"electron_barrier_ev": 0.76, "hole_barrier_ev": 2.308, "percent_with_a_gap": 100.0}, "partly_crystallised": false, "strongest_bragg_peak_of_the_cations": 0.346, "mean_atom_of_the_channel_faces": {"bonds_to_insulator_anions": 2.125, "bonds_to_insulator_cations": 0.062, "bonds_along_the_face": 0.0, "share_with_under_four_bonds": 0.0}, "largest_force_left_ev_angstrom": 0.118, "quench_ps": 13.8, "structure_from_learned_potential": {"lattice_angstrom": [[11.106, 0.0, 0.0], [0.0, 11.106, 0.0], [0.0, 0.0, 30.226]], "sites_fractional": [["Si", 0.9953, 0.9922, 0.4548], ["Ge", 0.2672, 0.2925, 0.4638], ["Si", 0.995, 0.5421, 0.4853], ["Ge", 0.2081, 0.7313, 0.4567], ["Si", 0.5464, 0.0382, 0.4672], ["Ge", 0.736, 0.2518, 0.4498], ["Si", 0.4978, 0.4765, 0.4669], ["Ge", 0.7763, 0.7962, 0.4701], ["Si", 0.1139, 0.3982, 0.4177], ["Ge", 0.385, 0.1305, 0.4216], ["Si", 0.1147, 0.8741, 0.4081], ["Ge", 0.3841, 0.6237, 0.4206], ["Si", 0.611, 0.3833, 0.4096], ["Ge", 0.8882, 0.1337, 0.4103], ["Si", 0.6288, 0.8895, 0.4182], ["Ge", 0.8784, 0.6279, 0.4219], ["Si", 0.0146, 0.2606, 0.368], ["Ge", 0.2533, 0.0057, 0.3703], ["Si", 0.9957, 0.7434, 0.3673], ["Ge", 0.2522, 0.5039, 0.3698], ["Si", 0.4979, 0.247, 0.3675], ["Ge", 0.7514, 0.0052, 0.3679], ["Si", 0.5058, 0.7544, 0.3722], ["Ge", 0.7496, 0.5077, 0.3699], ["Si", 0.1223, 0.125, 0.3215], ["Ge", 0.3778, 0.375, 0.3215], ["Si", 0.1223, 0.625, 0.3215], ["Ge", 0.3778, 0.875, 0.3215], ["Si", 0.6223, 0.125, 0.3215], ["Ge", 0.8778, 0.375, 0.3215], ["Si", 0.6223, 0.625, 0.3215], ["Ge", 0.8778, 0.875, 0.3215], ["Si", 0.0027, 0.0, 0.2756], ["Ge", 0.2472, 0.25, 0.2756], ["Si", 0.0027, 0.5, 0.2756], ["Ge", 0.2472, 0.75, 0.2756], ["Si", 0.5027, 0.0, 0.2756], ["Ge", 0.7472, 0.25, 0.2756], ["Si", 0.5027, 0.5, 0.2756], ["Ge", 0.7472, 0.75, 0.2756], ["Si", 0.1223, 0.375, 0.2296], ["Ge", 0.3778, 0.125, 0.2296], ["Si", 0.1223, 0.875, 0.2296], ["Ge", 0.3778, 0.625, 0.2296], ["Si", 0.6223, 0.375, 0.2296], ["Ge", 0.8778, 0.125, 0.2296], ["Si", 0.6223, 0.875, 0.2296], ["Ge", 0.8778, 0.625, 0.2296], ["Si", 0.0027, 0.25, 0.1837], ["Ge", 0.2472, 0.0, 0.1837], ["Si", 0.0027, 0.75, 0.1837], ["Ge", 0.2472, 0.5, 0.1837], ["Si", 0.5027, 0.25, 0.1837], ["Ge", 0.7472, 0.0, 0.1837], ["Si", 0.5027, 0.75, 0.1837], ["Ge", 0.7472, 0.5, 0.1837], ["Si", 0.1223, 0.125, 0.1378], ["Ge", 0.3778, 0.375, 0.1378], ["Si", 0.1223, 0.625, 0.1378], ["Ge", 0.3778, 0.875, 0.1378], ["Si", 0.6223, 0.125, 0.1378], ["Ge", 0.8778, 0.375, 0.1378], ["Si", 0.6223, 0.625, 0.1378], ["Ge", 0.8778, 0.875, 0.1378], ["Si", 0.01, 0.0, 0.0905], ["Ge", 0.2458, 0.2485, 0.0888], ["Si", 0.0143, 0.4918, 0.0901], ["Ge", 0.247, 0.7498, 0.0918], ["Si", 0.5038, 0.0019, 0.0917], ["Ge", 0.7555, 0.2413, 0.0931], ["Si", 0.5047, 0.5021, 0.0947], ["Ge", 0.7535, 0.7396, 0.0906], ["Si", 0.1142, 0.3588, 0.0387], ["Ge", 0.3866, 0.1285, 0.0434], ["Si", 0.1382, 0.8836, 0.0437], ["Ge", 0.3794, 0.6219, 0.0491], ["Si", 0.6292, 0.3748, 0.0543], ["Ge", 0.8886, 0.1263, 0.0439], ["Si", 0.6196, 0.8679, 0.0491], ["Ge", 0.8947, 0.6181, 0.0434], ["Si", 0.9485, 0.2385, 0.9792], ["Ge", 0.2842, 0.9889, 0.9921], ["Si", 0.0018, 0.7703, 0.0023], ["Ge", 0.2876, 0.47, 0.0014], ["Si", 0.5096, 0.2703, 0.0051], ["Ge", 0.7699, 0.9685, 0.0056], ["Si", 0.4792, 0.7643, 0.0048], ["Ge", 0.7604, 0.4747, 0.0032], ["N", 0.0014, 0.859, 0.5889], ["O", 0.5473, 0.6902, 0.9646], ["Zr", 0.7167, 0.2839, 0.923], ["O", 0.0646, 0.563, 0.6974], ["Zr", 0.1595, 0.1801, 0.682], ["Zr", 0.2521, 0.7031, 0.806], ["O", 0.7248, 0.1384, 0.8723], ["O", 0.8864, 0.8572, 0.0027], ["N", 0.5309, 0.2285, 0.6354], ["O", 0.7158, 0.0333, 0.5819], ["Zr", 0.5354, 0.8478, 0.7605], ["Zr", 0.0963, 0.474, 0.7597], ["N", 0.7388, 0.3067, 0.5851], ["Zr", 0.1505, 0.1531, 0.899], ["Zr", 0.6039, 0.6109, 0.8159], ["O", 0.0751, 0.2293, 0.9532], ["Zr", 0.118, 0.1355, 0.5482], ["O", 0.1697, 0.5532, 0.8304], ["O", 0.3017, 0.5368, 0.9461], ["Zr", 0.3861, 0.0961, 0.621], ["N", 0.5062, 0.405, 0.7039], ["O", 0.658, 0.1969, 0.718], ["Zr", 0.4405, 0.6311, 0.5992], ["N", 0.4262, 0.2382, 0.7838], ["Zr", 0.856, 0.7702, 0.8159], ["Zr", 0.1566, 0.9086, 0.6214], ["O", 0.6459, 0.0154, 0.7854], ["N", 0.6515, 0.1402, 0.4849], ["O", 0.6643, 0.7848, 0.806], ["Zr", 0.7203, 0.2392, 0.6499], ["Zr", 0.1887, 0.6261, 0.6443], ["O", 0.3931, 0.4934, 0.87], ["O", 0.0444, 0.0549, 0.6468], ["O", 0.9854, 0.1483, 0.8608], ["O", 0.0285, 0.9674, 0.9222], ["O", 0.4558, 0.1235, 0.8612], ["O", 0.2939, 0.5067, 0.5927], ["Zr", 0.8877, 0.993, 0.6119], ["Nb", 0.5665, 0.3088, 0.7554], ["O", 0.8572, 0.3584, 0.9759], ["O", 0.6652, 0.8948, 0.7111], ["O", 0.9776, 0.908, 0.8442], ["Zr", 0.7666, 0.1733, 0.5412], ["N", 0.908, 0.1131, 0.7734], ["Zr", 0.8858, 0.7184, 0.5694], ["O", 0.3874, 0.7732, 0.7261], ["O", 0.1, 0.2682, 0.5978], ["O", 0.4236, 0.0002, 0.7401], ["O", 0.2199, 0.0463, 0.8394], ["O", 0.4884, 0.7469, 0.5518], ["N", 0.2286, 0.7938, 0.8728], ["O", 0.8233, 0.3702, 0.8774], ["O", 0.5889, 0.5015, 0.5087], ["O", 0.8624, 0.6728, 0.6868], ["O", 0.569, 0.7308, 0.6317], ["Zr", 0.6321, 0.8604, 0.5789], ["Zr", 0.8709, 0.0237, 0.8957], ["Zr", 0.7327, 0.4614, 0.5474], ["O", 0.802, 0.6717, 0.9287], ["O", 0.7397, 0.9484, 0.9472], ["O", 0.222, 0.2665, 0.5218], ["Zr", 0.2622, 0.9017, 0.718], ["O", 0.5562, 0.3517, 0.8944], ["Nb", 0.3455, 0.0828, 0.7871], ["N", 0.2496, 0.2984, 0.8773], ["O", 0.9876, 0.6359, 0.776], ["N", 0.1983, 0.0862, 0.7504], ["O", 0.5245, 0.8971, 0.896], ["O", 0.6749, 0.4661, 0.9513], ["O", 0.28, 0.7597, 0.6018], ["Zr", 0.6684, 0.7839, 0.9195], ["O", 0.4941, 0.9718, 0.5114], ["O", 0.8822, 0.5733, 0.5219], ["Zr", 0.0582, 0.0098, 0.7929], ["O", 0.2596, 0.5679, 0.7553], ["O", 0.9876, 0.379, 0.7998], ["N", 0.2535, 0.0275, 0.5742], ["O", 0.8086, 0.0831, 0.6676], ["O", 0.3857, 0.3938, 0.4836], ["Nb", 0.4469, 0.3702, 0.6457], ["O", 0.0515, 0.43, 0.5131], ["Zr", 0.8713, 0.2601, 0.8182], ["N", 0.1445, 0.7919, 0.6773], ["Zr", 0.9135, 0.5177, 0.6526], ["O", 0.831, 0.369, 0.6722], ["N", 0.6024, 0.6637, 0.7341], ["O", 0.062, 0.7416, 0.9537], ["Zr", 0.0117, 0.7442, 0.7254], ["N", 0.0512, 0.5468, 0.6079], ["O", 0.7953, 0.5758, 0.603], ["Zr", 0.4977, 0.517, 0.9244], ["O", 0.3645, 0.5808, 0.6661], ["O", 0.4809, 0.9556, 0.6008], ["O", 0.2981, 0.267, 0.6482], ["O", 0.7608, 0.8878, 0.8683], ["O", 0.6036, 0.2121, 0.9703], ["O", 0.5371, 0.4776, 0.6059], ["Zr", 0.7693, 0.048, 0.7357], ["N", 0.2749, 0.0251, 0.6655], ["Zr", 0.8784, 0.5443, 0.8904], ["Zr", 0.4365, 0.5796, 0.73], ["O", 0.7794, 0.8291, 0.6201], ["O", 0.2623, 0.8202, 0.5005], ["O", 0.7946, 0.3316, 0.5001], ["O", 0.52, 0.4635, 0.7885], ["O", 0.4294, 0.9325, 0.8169], ["O", 0.8924, 0.8652, 0.7572], ["O", 0.1251, 0.3282, 0.7192], ["O", 0.9725, 0.697, 0.8659], ["O", 0.896, 0.9083, 0.4797], ["Zr", 0.421, 0.3117, 0.8515], ["N", 0.7472, 0.7857, 0.5313], ["O", 0.081, 0.0645, 0.489], ["O", 0.0924, 0.6531, 0.4896], ["O", 0.3859, 0.8601, 0.9828], ["N", 0.1503, 0.8383, 0.7713], ["O", 0.7027, 0.3059, 0.7941], ["Zr", 0.6906, 0.7371, 0.681], ["O", 0.5848, 0.637, 0.883], ["O", 0.8577, 0.1615, 0.9436], ["N", 0.268, 0.0353, 0.9341], ["O", 0.4271, 0.3808, 0.9824], ["O", 0.7865, 0.5996, 0.8313], ["O", 0.9313, 0.1111, 0.5609], ["Nb", 0.0714, 0.8132, 0.8955], ["Zr", 0.3627, 0.8859, 0.5453], ["Zr", 0.147, 0.4179, 0.5684], ["O", 0.0369, 0.4924, 0.9121], ["Zr", 0.6023, 0.0119, 0.8491], ["O", 0.4363, 0.6921, 0.8022], ["Zr", 0.3474, 0.9416, 0.883], ["Zr", 0.2035, 0.4756, 0.8889]]}, "structure_after_r2scan": {"lattice_angstrom": [[11.106, 0.0, 0.0], [0.0, 11.106, 0.0], [0.0, 0.0, 30.226]], "sites_fractional": [["Si", 0.986, 0.9891, 0.452], ["Ge", 0.2575, 0.294, 0.4603], ["Si", 0.9861, 0.5464, 0.4801], ["Ge", 0.2017, 0.7338, 0.4534], ["Si", 0.5347, 0.0367, 0.4641], ["Ge", 0.7264, 0.2503, 0.4466], ["Si", 0.4878, 0.4774, 0.4628], ["Ge", 0.7635, 0.7963, 0.466], ["Si", 0.1076, 0.4008, 0.4157], ["Ge", 0.3744, 0.1316, 0.4213], ["Si", 0.1086, 0.8742, 0.4056], ["Ge", 0.3775, 0.6276, 0.4194], ["Si", 0.6047, 0.3829, 0.4072], ["Ge", 0.8833, 0.137, 0.4097], ["Si", 0.6203, 0.8913, 0.4157], ["Ge", 0.8677, 0.6308, 0.4207], ["Si", 0.0131, 0.26, 0.3669], ["Ge", 0.2507, 0.0036, 0.3691], ["Si", 0.9915, 0.7409, 0.366], ["Ge", 0.2504, 0.5018, 0.3688], ["Si", 0.493, 0.2438, 0.3666], ["Ge", 0.7498, 0.0043, 0.3671], ["Si", 0.5029, 0.7537, 0.3707], ["Ge", 0.7475, 0.5053, 0.3686], ["Si", 0.1223, 0.125, 0.3215], ["Ge", 0.3778, 0.375, 0.3215], ["Si", 0.1223, 0.625, 0.3215], ["Ge", 0.3778, 0.875, 0.3215], ["Si", 0.6223, 0.125, 0.3215], ["Ge", 0.8778, 0.375, 0.3215], ["Si", 0.6223, 0.625, 0.3215], ["Ge", 0.8778, 0.875, 0.3215], ["Si", 0.0027, 0.0, 0.2756], ["Ge", 0.2472, 0.25, 0.2756], ["Si", 0.0027, 0.5, 0.2756], ["Ge", 0.2472, 0.75, 0.2756], ["Si", 0.5027, 0.0, 0.2756], ["Ge", 0.7472, 0.25, 0.2756], ["Si", 0.5027, 0.5, 0.2756], ["Ge", 0.7472, 0.75, 0.2756], ["Si", 0.1223, 0.375, 0.2296], ["Ge", 0.3778, 0.125, 0.2296], ["Si", 0.1223, 0.875, 0.2296], ["Ge", 0.3778, 0.625, 0.2296], ["Si", 0.6223, 0.375, 0.2296], ["Ge", 0.8778, 0.125, 0.2296], ["Si", 0.6223, 0.875, 0.2296], ["Ge", 0.8778, 0.625, 0.2296], ["Si", 0.0027, 0.25, 0.1837], ["Ge", 0.2472, 0.0, 0.1837], ["Si", 0.0027, 0.75, 0.1837], ["Ge", 0.2472, 0.5, 0.1837], ["Si", 0.5027, 0.25, 0.1837], ["Ge", 0.7472, 0.0, 0.1837], ["Si", 0.5027, 0.75, 0.1837], ["Ge", 0.7472, 0.5, 0.1837], ["Si", 0.1223, 0.125, 0.1378], ["Ge", 0.3778, 0.375, 0.1378], ["Si", 0.1223, 0.625, 0.1378], ["Ge", 0.3778, 0.875, 0.1378], ["Si", 0.6223, 0.125, 0.1378], ["Ge", 0.8778, 0.375, 0.1378], ["Si", 0.6223, 0.625, 0.1378], ["Ge", 0.8778, 0.875, 0.1378], ["Si", 0.0074, 0.0001, 0.0898], ["Ge", 0.2442, 0.2484, 0.0887], ["Si", 0.0112, 0.4932, 0.0893], ["Ge", 0.2452, 0.7499, 0.092], ["Si", 0.5023, 0.001, 0.0913], ["Ge", 0.7546, 0.2419, 0.0931], ["Si", 0.5028, 0.5027, 0.0946], ["Ge", 0.7516, 0.7399, 0.0902], ["Si", 0.1068, 0.3541, 0.038], ["Ge", 0.38, 0.1231, 0.0424], ["Si", 0.1307, 0.8774, 0.0428], ["Ge", 0.372, 0.6166, 0.0485], ["Si", 0.6237, 0.3717, 0.0543], ["Ge", 0.8789, 0.1205, 0.0424], ["Si", 0.6131, 0.8623, 0.0478], ["Ge", 0.8879, 0.6162, 0.041], ["Si", 0.9403, 0.2309, 0.9789], ["Ge", 0.2761, 0.9802, 0.9915], ["Si", 0.9936, 0.7684, 0.9996], ["Ge", 0.2787, 0.4649, 0.0004], ["Si", 0.5044, 0.2657, 0.0057], ["Ge", 0.761, 0.962, 0.0035], ["Si", 0.4701, 0.7581, 0.0046], ["Ge", 0.7542, 0.4673, 0.0024], ["N", 0.9851, 0.8632, 0.5854], ["O", 0.5373, 0.6812, 0.9647], ["Zr", 0.709, 0.2762, 0.9236], ["O", 0.0417, 0.5599, 0.6946], ["Zr", 0.1386, 0.1747, 0.6823], ["Zr", 0.236, 0.7019, 0.7996], ["O", 0.7174, 0.1279, 0.8687], ["O", 0.884, 0.8607, 0.9924], ["N", 0.5056, 0.2337, 0.6293], ["O", 0.6984, 0.0361, 0.578], ["Zr", 0.5169, 0.8446, 0.7571], ["Zr", 0.0762, 0.4695, 0.7581], ["N", 0.7211, 0.3095, 0.5815], ["Zr", 0.1366, 0.1407, 0.899], ["Zr", 0.5818, 0.6083, 0.8194], ["O", 0.0646, 0.2216, 0.9512], ["Zr", 0.1042, 0.1368, 0.5447], ["O", 0.1625, 0.5447, 0.826], ["O", 0.2924, 0.5256, 0.9437], ["Zr", 0.3664, 0.0942, 0.6203], ["N", 0.4766, 0.3961, 0.7018], ["O", 0.6313, 0.1962, 0.7142], ["Zr", 0.4212, 0.6345, 0.5981], ["N", 0.4117, 0.2336, 0.786], ["Zr", 0.8379, 0.7635, 0.8135], ["Zr", 0.139, 0.9062, 0.6191], ["O", 0.626, 0.0106, 0.7829], ["N", 0.6415, 0.1379, 0.4808], ["O", 0.6412, 0.7786, 0.804], ["Zr", 0.6965, 0.244, 0.646], ["Zr", 0.1694, 0.6226, 0.6441], ["O", 0.3887, 0.4757, 0.8681], ["O", 0.024, 0.0553, 0.6455], ["O", 0.9763, 0.136, 0.8555], ["O", 0.0208, 0.9628, 0.917], ["O", 0.4489, 0.1065, 0.8659], ["O", 0.2758, 0.4986, 0.5946], ["Zr", 0.8715, 0.9972, 0.6088], ["Nb", 0.5465, 0.3072, 0.7539], ["O", 0.8492, 0.351, 0.9737], ["O", 0.6395, 0.9033, 0.7066], ["O", 0.9573, 0.8995, 0.8413], ["Zr", 0.7506, 0.1739, 0.5377], ["N", 0.89, 0.1055, 0.7701], ["Zr", 0.871, 0.7213, 0.5659], ["O", 0.3488, 0.7695, 0.7357], ["O", 0.0783, 0.2724, 0.5919], ["O", 0.4032, 0.9973, 0.7375], ["O", 0.2105, 0.0416, 0.8383], ["O", 0.4679, 0.7467, 0.5488], ["N", 0.2129, 0.7877, 0.8681], ["O", 0.8088, 0.3629, 0.8752], ["O", 0.5791, 0.5045, 0.5044], ["O", 0.8405, 0.672, 0.6821], ["O", 0.5541, 0.7356, 0.6266], ["Zr", 0.615, 0.862, 0.5741], ["Zr", 0.8557, 0.0142, 0.8941], ["Zr", 0.7234, 0.4633, 0.5425], ["O", 0.7919, 0.6657, 0.9264], ["O", 0.7221, 0.9467, 0.9446], ["O", 0.2093, 0.266, 0.5177], ["Zr", 0.2347, 0.8991, 0.7173], ["O", 0.547, 0.3381, 0.8961], ["Nb", 0.3276, 0.0785, 0.7852], ["N", 0.2349, 0.2884, 0.877], ["O", 0.9665, 0.63, 0.7736], ["N", 0.1811, 0.0848, 0.7493], ["O", 0.5117, 0.8774, 0.8924], ["O", 0.668, 0.4586, 0.9501], ["O", 0.2587, 0.7582, 0.5996], ["Zr", 0.656, 0.776, 0.9219], ["O", 0.4857, 0.9686, 0.5088], ["O", 0.8728, 0.5788, 0.5178], ["Zr", 0.0393, 0.0148, 0.7948], ["O", 0.239, 0.5631, 0.7501], ["O", 0.9687, 0.3725, 0.7983], ["N", 0.2368, 0.0279, 0.5728], ["O", 0.7857, 0.0878, 0.6641], ["O", 0.3765, 0.3942, 0.4796], ["Nb", 0.4187, 0.3714, 0.6419], ["O", 0.0361, 0.4316, 0.5084], ["Zr", 0.8525, 0.2534, 0.8169], ["N", 0.122, 0.7902, 0.6754], ["Zr", 0.892, 0.5179, 0.6491], ["O", 0.8026, 0.3739, 0.6695], ["N", 0.5702, 0.6766, 0.7252], ["O", 0.0564, 0.7344, 0.9516], ["Zr", 0.9862, 0.74, 0.7231], ["N", 0.0332, 0.5512, 0.6044], ["O", 0.7797, 0.5765, 0.5983], ["Zr", 0.4866, 0.5025, 0.925], ["O", 0.3489, 0.5898, 0.665], ["O", 0.4636, 0.9574, 0.5977], ["O", 0.2727, 0.2617, 0.6471], ["O", 0.7446, 0.8774, 0.8671], ["O", 0.5978, 0.2058, 0.9709], ["O", 0.5136, 0.4802, 0.6044], ["Zr", 0.7444, 0.0516, 0.7321], ["N", 0.2541, 0.0203, 0.6642], ["Zr", 0.8663, 0.5372, 0.8877], ["Zr", 0.4193, 0.5725, 0.7287], ["O", 0.7633, 0.833, 0.6155], ["O", 0.2502, 0.8276, 0.4967], ["O", 0.7824, 0.3321, 0.4971], ["O", 0.5233, 0.467, 0.7813], ["O", 0.4127, 0.929, 0.8148], ["O", 0.857, 0.848, 0.7531], ["O", 0.1017, 0.3253, 0.7175], ["O", 0.9606, 0.6884, 0.8627], ["O", 0.8871, 0.9028, 0.4757], ["Zr", 0.4089, 0.288, 0.8559], ["N", 0.7314, 0.7864, 0.527], ["O", 0.0723, 0.0591, 0.4866], ["O", 0.0904, 0.6514, 0.4856], ["O", 0.3789, 0.8526, 0.9802], ["N", 0.1185, 0.8403, 0.7685], ["O", 0.6887, 0.2941, 0.7902], ["Zr", 0.6724, 0.7469, 0.6764], ["O", 0.5718, 0.6267, 0.885], ["O", 0.8506, 0.1533, 0.9415], ["N", 0.2573, 0.0255, 0.933], ["O", 0.4204, 0.3748, 0.9818], ["O", 0.7679, 0.5947, 0.83], ["O", 0.9157, 0.1124, 0.5575], ["Nb", 0.059, 0.8037, 0.8929], ["Zr", 0.3483, 0.8894, 0.5425], ["Zr", 0.1278, 0.4214, 0.5647], ["O", 0.0266, 0.4833, 0.9068], ["Zr", 0.5927, 0.9967, 0.8471], ["O", 0.418, 0.6774, 0.8031], ["Zr", 0.3389, 0.9316, 0.8826], ["Zr", 0.1951, 0.4691, 0.8854]]}, "definitions": "The barrier for holes is the channel's valence edge less the insulator's, and that for electrons is the insulator's conduction edge less the channel's. By our own rule, the glass's valence edge passes over one filled level for every 20 anions, which in oxides usually puts it 0.2 to 0.7 eV under the highest, and with nitrogen can put it further. Its conduction edge passes over up to as many empty levels that are spread over fewer than ten atoms.", "run_times": ["r²SCAN and HSE06 on the channel's crystal in our DFT code (8 atoms): 40 s on 16 vCPUs (AMD EPYC).", "melt, quench and vibrations of the glass with PET-MAD, 6 runs (106 atoms): 1,723 to 1,831 s each on 4 vCPUs (Intel Xeon).", "r²SCAN relaxation of the glass in our DFT code, 6 runs (106 atoms): 242 to 762 s each on 16 vCPUs (AMD EPYC, Intel Xeon).", "levels of the glass in our DFT code, once with HSE06 and twice with dielectric-dependent PBE0, 6 runs (106 atoms): 214 to 506 s each on 16 vCPUs (AMD EPYC, Intel Xeon).", "melt and quench of the insulator on the channel with PET-MAD, 10 runs (220 atoms): 772 to 1,975 s each on 16 vCPUs (AMD EPYC, Intel Xeon).", "r²SCAN relaxation of the stack in our DFT code, 10 runs (220 atoms): 155 to 666 s each on 16 vCPUs (AMD EPYC, Intel Xeon)."]}